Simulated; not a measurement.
{"formula": "C9H4N3OSTl", "space_group": "P2_1/c", "property": "relaxed structure and formation energy", "method": {"name": "r²SCAN+rVV10", "program": "our DFT code", "known_error": "On molecular and organic crystals with hydrogen in our tests, none with a Hubbard U, it put 14 formation energies 0.1 eV per atom below their measured enthalpies, and made volumes 5% too small, on average. Its competing phases and elements may have used any of our builds. Put on one zero, their energies agreed within 0.13 meV per atom in nine of ten, but about one magnetic run in fifty ended in another state."}, "notes": ["The values with spin–orbit coupling rest on a further run, with no atom moved. All the others leave it out. In our tests on six compounds, our DFT code and VASP differed by 0.01 eV per atom on average in the coupling's effect on the formation energy.", "The hull is built from a list of measured and predicted phases of these elements, in the same method. Most of those were relaxed by a learned potential and then loosely by DFT, which in a few left the potential's cell as it was.", "Without spin–orbit coupling, which lowers free atoms of Tl, Pb, Bi and Po, the cohesive energy is too high.", "The formation energy leaves out zero-point energy, which matters with so much hydrogen.", "An organic compound can lie far above the hull and still keep, since its bonds change only over high barriers.", "The groups are judged by their atoms' distances, and leave out bonds to metals.", "A label such as C1 counts that element's sites, in the structure's order.", "The formation energy is relative to hcp Tl, graphite, O₂ molecules, N₂ molecules, H₂ molecules and orthorhombic S₈.", "Our list of phases has no other structure of this formula, so none was compared.", "The gap in r²SCAN+rVV10 is typically 20 to 30% too narrow, by our tests."], "structure": {"cell": {"a": 14.817, "b": 4.201, "c": 15.276, "beta": 88.3}, "sites": [["Tl", "4e", 0.0962, 0.1925, 0.0961], ["C", "4e", 0.0891, 0.0544, 0.3288], ["C", "4e", 0.1546, 0.6732, 0.8518], ["C", "4e", 0.2224, 0.7155, 0.2899], ["C", "4e", 0.2932, 0.61, 0.164], ["C", "4e", 0.3105, 0.6033, 0.0736], ["C", "4e", 0.3505, 0.0586, 0.7199], ["C", "4e", 0.384, 0.0686, 0.5412], ["C", "4e", 0.4243, 0.2307, 0.6873], ["C", "4e", 0.4406, 0.233, 0.5974], ["O", "4e", 0.083, 0.7275, 0.9817], ["N", "4e", 0.0325, 0.2408, 0.3196], ["N", "4e", 0.1498, 0.6926, 0.4302], ["N", "4e", 0.2219, 0.736, 0.7057], ["H", "4e", 0.2673, 0.7336, 0.03], ["H", "4e", 0.3979, 0.0754, 0.4712], ["H", "4e", 0.4671, 0.1376, 0.2308], ["H", "4e", 0.4974, 0.1327, 0.0706], ["S", "4e", 0.3118, 0.0176, 0.8275]], "relaxed_in": "r²SCAN+rVV10", "before_relaxation": {"source": "a measured one from the Crystallography Open Database", "space_group": "P2_1/c", "cell": {"a": 14.862, "b": 4.428, "c": 15.045, "beta": 90.15}, "sites": [["Tl", "4e", 0.0937, 0.1992, 0.0935], ["C", "4e", 0.0919, 0.0487, 0.3317], ["C", "4e", 0.1539, 0.6825, 0.8572], ["C", "4e", 0.2207, 0.7094, 0.2958], ["C", "4e", 0.2933, 0.614, 0.171], ["C", "4e", 0.3126, 0.621, 0.0815], ["C", "4e", 0.3454, 0.065, 0.7277], ["C", "4e", 0.3847, 0.047, 0.5493], ["C", "4e", 0.4171, 0.236, 0.6972], ["C", "4e", 0.4353, 0.224, 0.6071], ["O", "4e", 0.0802, 0.7306, 0.9864], ["N", "4e", 0.0395, 0.2332, 0.3173], ["N", "4e", 0.1473, 0.6834, 0.4352], ["N", "4e", 0.2222, 0.7338, 0.7112], ["H", "4e", 0.2769, 0.7386, 0.0421], ["H", "4e", 0.3993, 0.04, 0.4879], ["H", "4e", 0.4522, 0.1435, 0.2364], ["H", "4e", 0.4838, 0.1606, 0.0841], ["S", "4e", 0.3044, 0.0378, 0.836]]}}, "values": {"formation_energy_eV_per_atom": 0.085, "energy_above_hull_meV_per_atom": 364, "cohesive_energy_eV_per_atom": 5.25, "band_gap_eV": 2.06, "gap_is_direct": true, "least_direct_gap_eV": 2.06, "density_g_per_cm3": 2.84, "volume_Å3_per_atom": 12.51, "magnetic_order": "none", "formation_energy_with_spin_orbit_eV_per_atom": 0.095, "band_gap_with_spin_orbit_eV": 2.06, "least_direct_gap_with_spin_orbit_eV": 2.06, "covalent_groups_of_non_metals_per_formula_unit": {"C9H4N3OS": 1}, "dimensions_of_bonding": 1, "is_polar": false, "nearest_neighbours_Å": {"C–H": 1.08, "C–N": 1.16, "O–N": 1.29, "C–C": 1.39, "C–S": 1.73, "Tl–O": 2.63}, "neighbours": {"Tl": "3 O (1 at 2.63, 1 at 2.86 and 1 at 2.96 Å) and 1 N at 2.96 Å [TlO₃N, all to one side, with angles of 66 to 136°; 2 more N at 3.09 to 3.11 Å]", "C1": "1 N at 1.16 Å and 1 C at 1.41 Å (N–C–C 172°)", "C2 and C4": "1 N at 1.32 to 1.38 Å and 2 C at 1.40 to 1.44 Å", "C3": "1 N at 1.30 Å, 1 C at 1.44 Å (N–C–C 125°) and 1 S at 1.76 Å", "C5, C7, C8 and C9": "1 H at 1.08 to 1.09 Å and 2 C at 1.39 to 1.40 Å (C–C–C 118 to 121°)", "C6": "2 C at 1.39 and 1.41 Å (122° apart) and 1 S at 1.73 Å", "O": "1 N at 1.29 Å and 3 Tl (1 at 2.63, 1 at 2.86 and 1 at 2.96 Å)", "N1": "1 C at 1.16 Å and 1 Tl at 2.96 Å (C–N–Tl 147°)", "N2": "1 O at 1.29 Å and 1 C at 1.32 Å (O–N–C 117°)", "N3": "2 C at 1.30 and 1.38 Å (111° apart)", "H1, H2, H3 and H4": "1 C at 1.08 to 1.09 Å", "S": "2 C at 1.73 and 1.76 Å (89° apart)"}, "shortest_distances_of_other_pairs_Å": {"Tl–C": 3.31}, "lowest_mixture_of_other_formulas": [{"formula": "C", "share_of_atoms": 0.421}, {"formula": "NH4CH2O2N", "space_group": "Ibam", "share_of_atoms": 0.289, "formation_energy_eV_per_atom": -0.731, "structure_is_from": "the Materials Project"}, {"formula": "C3H6N6", "space_group": "P2_1/c", "share_of_atoms": 0.132, "formation_energy_eV_per_atom": -0.23}, {"formula": "TlS", "space_group": "I4/mcm", "share_of_atoms": 0.105, "formation_energy_eV_per_atom": -0.329, "structure_is_from": "the Materials Project"}, {"formula": "N2", "space_group": "P4_2/mnm", "share_of_atoms": 0.053, "formation_energy_eV_per_atom": -0.047, "structure_is_from": "the Materials Project"}], "energy_above_that_mixture_meV_per_atom": 364}, "measured": ["Measured at 150 K: a = 14.862 Å, b = 4.428 Å, c = 15.045 Å and β = 90.15° (Ilkun et al., Dalton Transactions, 2008; COD 7004185). The relaxed volume is 4.0% smaller. In the measured cell, the relaxed fractional coordinates put every atom but H within 0.20 Å of its measured place, and every H within 0.32 Å. A measured place of H is often rough, above all where it was found with X-rays, which hardly see H and put it too near the atom that it is bonded to."], "notes_on_the_results": {"notes": ["DFT reaches this structure both by itself and after a learned potential has taken the relaxation's first steps. No distortion of lower symmetry was looked for, except any that an order of spins or orbitals brings, so the crystal may be unstable against one.", "Through its 3 O, Tl shares edges with 2 Tl, and corners with 2 Tl (Tl–O–Tl 100°). That count leaves out C, N and S.", "The strongest bonds, judged by their lengths, form chains, and the shortest contact between those is N–H at 2.37 Å. Between atoms other than H it is Tl–N at 3.11 Å.", "No moments survive from a start with parallel spins.", "The band gap is direct, at the zone-boundary point k = (0.5, 0, 0). The valence bands are as high at a point near k = (0.44, 0.1, 0.03), to within 0.01 eV. Here k is in the reciprocal axes of the conventional cell."]}, "run_times": {"relaxation_and_ground_state": ["The learned potential PET-MAD, first guess at the structure, which DFT may not use (76 atoms): 65 s on 4 vCPUs (AMD EPYC).", "Our DFT code, r²SCAN+rVV10 single point, 3 runs (76 atoms): from 12 s (6 k-points) to 22 s (12 k-points, spin-polarised) on 16 vCPUs (AMD EPYC), summing to 55 s.", "Our DFT code, r²SCAN+rVV10 relaxation, 4 runs (76 atoms): from 13 s (12 k-points, 2 steps) to 68 s (12 k-points, 18 steps) on 16 vCPUs (AMD EPYC), summing to 2.4 min.", "Our DFT code, r²SCAN+rVV10 single point with band energies, 2 runs (76 atoms, 12 k-points): 30 s (bands at 33 k-points) and 33 s (bands at 42 k-points) on 16 vCPUs (AMD EPYC).", "Our DFT code, r²SCAN+rVV10+SOC single point with band energies (76 atoms, 6 k-points, bands at 11 k-points): 38 s on 16 vCPUs (AMD EPYC).", "Together these used 84 vCPU-minutes."]}}